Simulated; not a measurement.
{"formula": "Au7In3", "space_group": "P-3c1", "property": "relaxed structure and formation energy", "method": {"name": "r²SCAN", "program": "dft", "known_error": "On alloys and other crystals with few anions or none in our tests, it missed measured formation enthalpies by 0.05 eV per atom and volumes by 1.5% on average. Its competing phases and elements may have used any of our builds. Put on one zero, their energies agreed within 0.13 meV per atom in nine of ten, but about one magnetic run in fifty ended in another state."}, "notes": ["The values with spin–orbit coupling rest on a further run, with no atom moved. All the others leave it out.", "The hull is built from a list of measured and predicted phases of these elements, in the same method. Most of those were relaxed by a learned potential and then loosely by DFT, which in a few left the potential's cell as it was.", "In our tests the cohesive energies of 22 transition metals missed by 0.4 eV per atom on average, and a compound carries its elements' errors in proportion.", "The states at the Fermi level are averaged over about 0.1 eV.", "A label such as Au1 counts that element's sites, in the structure's order.", "The formation energy is relative to fcc Au and tetragonal In."], "structure": {"cell": {"a": 12.476, "c": 8.543}, "sites": [["Au", "2b", 0, 0, 0], ["Au", "4d", "1/3", "2/3", 0.1708], ["Au", "12g", 0.0074, 0.2259, 0.0802], ["Au", "12g", 0.1016, 0.4338, 0.6325], ["Au", "12g", 0.1272, 0.4564, 0.2956], ["In", "6f", 0.8204, 0, 0.25], ["In", "12g", 0.1469, 0.4831, 0.9636]], "relaxed_in": "r²SCAN", "before_relaxation": {"source": "a measured one from the Crystallography Open Database", "space_group": "P-3", "cell": {"a": 12.215, "c": 8.509}, "sites": [["Au", "1a", 0, 0, 0], ["Au", "1b", 0, 0, 0.5], ["Au", "2d", "1/3", "2/3", 0.175], ["Au", "2d", "1/3", "2/3", 0.688], ["Au", "6g", 0.013, 0.233, 0.425], ["Au", "6g", 0.037, 0.244, 0.083], ["Au", "6g", 0.087, 0.445, 0.629], ["Au", "6g", 0.108, 0.471, 0.294], ["Au", "6g", 0.108, 0.686, 0.126], ["Au", "6g", 0.139, 0.704, 0.794], ["In", "6g", 0.022, 0.186, 0.754], ["In", "6g", 0.14, 0.498, 0.956], ["In", "6g", 0.167, 0.694, 0.457]]}}, "values": {"formation_energy_eV_per_atom": -0.171, "energy_above_hull_meV_per_atom": 0, "cohesive_energy_eV_per_atom": 3.29, "band_gap_eV": 0.0, "states_at_fermi_level_per_eV_per_atom": 0.24, "unenhanced_sommerfeld_coefficient_mJ_per_K2_per_mol_of_atoms": 0.56, "density_g_per_cm3": 14.91, "volume_Å3_per_atom": 19.19, "magnetic_order": "none", "formation_energy_with_spin_orbit_eV_per_atom": -0.172, "band_gap_with_spin_orbit_eV": 0.0, "states_at_fermi_level_with_spin_orbit_per_eV_per_atom": 0.24, "dimensions_of_bonding": 3, "is_polar": false, "nearest_neighbours_Å": {"Au–Au": 2.79, "Au–In": 2.83}, "neighbours": {"Au1": "6 Au at 2.86 Å and 6 In at 3.10 Å [distorted icosahedron]", "Au2": "6 Au (3 at 2.81 and 3 at 2.92 Å) and 6 In (3 at 2.91 and 3 at 3.40 Å) [distorted icosahedron]", "Au3": "7 Au at 2.79 to 3.10 Å and 4 In at 2.87 to 2.99 Å", "Au4": "5 In at 2.83 to 3.04 Å and 6 Au at 2.89 to 3.14 Å", "Au5": "7 Au at 2.79 to 3.14 Å and 3 In (2 at 2.85 and 1 at 2.86 Å)", "In1": "10 Au at 2.87 to 3.10 Å", "In2": "10 Au (9 at 2.83 to 3.04 and 1 at 3.40 Å)"}, "shortest_distances_of_other_pairs_Å": {"In–In": 3.75}, "lowest_mixture_of_other_formulas": [{"formula": "Au10In3", "space_group": "P6_3/m", "share_of_atoms": 0.743, "formation_energy_eV_per_atom": -0.131, "structure_is_from": "the Materials Project"}, {"formula": "AuIn", "space_group": "Cmcm", "share_of_atoms": 0.257, "formation_energy_eV_per_atom": -0.28, "structure_is_from": "our own calculations"}], "energy_above_that_mixture_meV_per_atom": -1}, "measured": ["The calculation began from the structure of COD 1510587 (Journal of the Less Common Metals, 1975, doi:10.1016/0022-5088(75)90091-0).", "Measured on Au7In3 (Au7In3 type, P-3): density 15.79 g/cm³ (measured density).", "Measured on In3Au7 (P-3): volume 18.32 Å³/atom (diffraction)."], "notes_on_the_results": {"notes": ["DFT reaches this structure both by itself and after a learned potential has taken the relaxation's first steps. No distortion of lower symmetry was looked for, except any that an order of spins or orbitals brings, so the crystal may be unstable against one.", "The crystal's relaxation began in space group P-3 with 60 atoms in the primitive cell, and ended within 0.03 Å of the higher symmetry of space group P-3c1.", "No other structure of this formula was found to lie lower.", "No lower state came from starting with parallel spins."]}, "run_times": {"relaxation_and_ground_state": ["The learned potential PET-MAD, first guess at the structure, which DFT may not use (60 atoms): 23 s on 4 vCPUs (Intel Xeon).", "r²SCAN single point, 5 runs (60 atoms): from 21 s (9 k-points, spin-polarised) to 60 s (36 k-points, spin-polarised, light settings) on 16 vCPUs, summing to 2.9 min.", "r²SCAN relaxation, 4 runs (60 atoms, 5 steps): from 68 s to 96 s (both of those: 36 k-points) on 16 vCPUs, summing to 5.6 min.", "r²SCAN single point with band energies (60 atoms, 48 k-points, bands at 68 k-points): 2.5 min on 16 vCPUs (AMD EPYC).", "r²SCAN single point with density of states (60 atoms, 24 k-points, 192-point k-mesh for the density of states): 2.1 min on 16 vCPUs (Intel Xeon).", "r²SCAN+SOC single point with density of states (60 atoms, 24 k-points, 192-point k-mesh for the density of states): 7.2 min on 16 vCPUs (Intel Xeon).", "Together these used 5.4 vCPU-hours."]}}